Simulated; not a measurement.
{"formula": "CaRhGe", "space_group": "P2_1/c", "property": "Bader charges", "method": {"name": "r²SCAN, with Bader's analysis of the density", "program": "our DFT code", "known_error": "In our tests on over 100 crystals, our DFT code's and VASP's mean charges of an element differed by 0.01 e in the median, and by about 0.3 e at most, in perchlorates, where our DFT code's match a calculation with all the electrons."}, "notes": ["A Bader charge is not an oxidation state: in a salt it's usually smaller, and in an alloy it also counts how the atoms share the space.", "Our own script averages the atoms' charges, and gives any maximum of the density on a bond between two like atoms of a non-metal or metalloid to those atoms.", "Electrons between the atoms, as in an electride, count as an atom's unless the density has a maximum there."], "caution": "The crystal's structure or ground state is in some doubt; see the notes after the results.", "values": {"mean_charges_e": {"Ca": 1.39, "Rh": -0.98, "Ge": -0.41}, "mean_basin_volumes_Å3": {"Ca": 13.7, "Rh": 24.4, "Ge": 21.7}}, "structure": {"cell": {"a": 5.935, "b": 5.714, "c": 7.744, "beta": 114.44}, "sites": [["Ca", "4e", 0.2058, 0.1333, 0.3853], ["Rh", "4e", 0.3963, 0.6063, 0.3069], ["Ge", "4e", 0.228, 0.6329, 0.5397]], "relaxed_in": "r²SCAN", "starting_structure": "a calculated one from the Alexandria database"}, "ground_state": {"method": "r²SCAN", "program": "our DFT code", "energy_above_hull_meV_per_atom": 36, "magnetic_order": "none"}, "notes_on_the_results": {"notes": ["The remaining notes are on the crystal's structure and ground state.", "Another structure of this formula, one from OQMD in space group P4/nmm, lies 23 meV per atom below the crystal."]}, "run_times": {"this_property": ["Our DFT code, r²SCAN single point with Bader charges (12 atoms, 420 k-points): 34 s on 16 vCPUs (Intel Xeon)."]}}